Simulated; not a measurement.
{"formula": "BaP6N12H4", "space_group": "Fmm2", "property": "electric field gradients and quadrupole couplings", "method": {"name": "r²SCAN", "program": "dft", "known_error": "In our tests on 74 crystals, 83 quadrupole couplings of various elements lay typically 10% from the measured ones, and within 25% four times in five, though small ones can be far off."}, "notes": ["The gradients are for atoms at rest. Vzz is the tensor's principal value of largest size. A coupling is the size of eQVzz/h, for the isotope's tabulated quadrupole moment Q (Stone, IAEA, INDC(NDS)-0833, 2021). A site's number counts its element's sites in the structure's order.", "Our tests had no ²H, and no ¹⁴N in a molecule. Where water or a CH₃, NH₃ or NH₄ group turns, a measured coupling is an average, and can be far smaller.", "The remaining notes are on the crystal's structure and ground state.", "The gap in r²SCAN is typically 20 to 30% too narrow, by our tests."], "values": {"sites": {"Ba": {"Vzz_1e21_V_per_m2": -13.3, "asymmetry": 0.12, "isotope": "137Ba", "quadrupole_coupling_size_MHz": 75.8, "highest_NQR_line_MHz": 38.0}, "P1": {"Vzz_1e21_V_per_m2": -2.52, "asymmetry": 0.66}, "P2": {"Vzz_1e21_V_per_m2": 4.98, "asymmetry": 0.16}, "N1": {"Vzz_1e21_V_per_m2": 5.61, "asymmetry": 0.7, "Vzz_axis": "along a", "isotope": "14N", "quadrupole_coupling_size_MHz": 2.78, "highest_NQR_line_MHz": 2.57}, "N2": {"Vzz_1e21_V_per_m2": 6.21, "asymmetry": 0.09, "Vzz_axis": "at 24° to its shortest bond (to P)", "isotope": "14N", "quadrupole_coupling_size_MHz": 3.07, "highest_NQR_line_MHz": 2.37}, "N3": {"Vzz_1e21_V_per_m2": -8.98, "asymmetry": 0.07, "Vzz_axis": "at 83° to the line to its nearest atom, an H", "isotope": "14N", "quadrupole_coupling_size_MHz": 4.44, "highest_NQR_line_MHz": 3.4}, "N4": {"Vzz_1e21_V_per_m2": 5.61, "asymmetry": 0.4, "Vzz_axis": "at 24° to its shortest bond (to P)", "isotope": "14N", "quadrupole_coupling_size_MHz": 2.77, "highest_NQR_line_MHz": 2.36}, "H": {"Vzz_1e21_V_per_m2": 3.41, "asymmetry": 0.17, "isotope": "2H", "quadrupole_coupling_size_MHz": 0.236, "highest_NQR_line_MHz": 0.187}}}, "structure": {"cell": {"a": 8.791, "b": 23.537, "c": 4.986}, "sites": [["Ba", "4a", 0, 0, 0.0004], ["P", "8c", 0, 0.2155, 0.4402], ["P", "16e", 0.163, 0.1019, 0.4876], ["N", "8c", 0, 0.0763, 0.5645], ["N", "8c", 0, 0.2293, 0.1239], ["N", "16e", 0.1469, 0.1735, 0.5135], ["N", "16e", 0.2052, 0.0824, 0.1876], ["H", "16e", 0.25, 0.1933, 0.0077]], "relaxed_in": "r²SCAN", "starting_structure": "a guess, made by putting other elements into another crystal's structure, and relaxing or resizing it with learned potentials"}, "ground_state": {"method": "r²SCAN", "program": "dft", "energy_above_hull_meV_per_atom": 0, "magnetic_order": "none"}, "notes_on_the_results": {"notes": ["By Löwdin's projections, N1's p orbital along the axis of Vzz holds 1.30 electrons, and the two across it 1.62 each on average; N2's p orbital along the axis of Vzz holds 1.29 electrons, and the two across it 1.64 each on average; N3's p orbital along the axis of Vzz holds 1.78 electrons, and the two across it 1.36 each on average. These counts move charge from anions to cations, so they compare only between sites with like neighbours, and to about 0.03 electron. In our tests such counts followed large changes of a gradient, but not always those of about 10%."]}, "run_times": {"this_property": ["r²SCAN single point with electric field gradients (23 atoms, 243 k-points): 20 s on 16 vCPUs (Intel Xeon).", "r²SCAN single point (23 atoms, 243 k-points): 15 s on 16 vCPUs (AMD EPYC).", "Together these used 9.3 vCPU-minutes."]}}